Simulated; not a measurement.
{"title": "Self-diffusion of Si in TaSi₂, by Si vacancies", "series": ["Guests in TaSi₂, on the Si site"], "method": "Plane-wave PAW DFT in our DFT code, in a neutral periodic cell of the ideal crystal, of fixed size, at 0 K, with no zero-point energy or spin–orbit coupling. The learned potential PET-OMat-S 1.0 proposed starting structures, and gives none of the values. r²SCAN relaxed them with quicker settings: a 2×2×2 k-mesh, a smearing of 0.2 eV, coarser grids, larger cores for a host's late metals, and plane waves that fade out around 390 eV. r²SCAN's energies are single points at those structures, on a 5×5×5 mesh (interpolated from a coarser one) with that cutoff at 390 eV and a search for lower electronic and magnetic states, and are extrapolated from a smearing of 0.1 eV to none. PBEsol, RPBE and optB86b-vdW gave single points on the coarse mesh, with spin only where r²SCAN has moments and with those structures stretched to each one's own lattice, and take r²SCAN's correction for the mesh. Tantalum has 13 valence electrons.", "search": "The potential found 32 forms and tried 78 paths between them. r²SCAN then made 17 relaxations, screened the saddles that could matter by single points, and made 12 climbing-image elastic bands, from bent starts. No saddle's vibrations were calculated. The search allows one vacancy, within 5.5 Å of the guest, and at most one host atom on a wrong site, so it leaves out clusters of vacancies. This is diffusion through the perfect lattice, while in a real film grain boundaries are often much faster.", "definitions": "The guest is one marked atom of the host's. The migration barrier is the highest saddle of the lowest path found on which the guest can travel without end, over the defect's lowest form. The activation energy also has the cost of making the vacancy. A removed host atom goes to a reservoir at either of two limits. Each is where the host meets that pure element (body-centred cubic Ta; diamond-cubic Si) or, if that comes first, where the other element's vacancies cost nothing. Each method has its own limits, which are named as in r²SCAN. These are outer bounds, which ignore antisites, the host's other compounds and any that the guest would form. A relaxation volume is by how much the defect would swell the crystal at a fixed shape (which the bulk modulus also assumes), and directions are on the conventional cell's three axes.", "known_errors": "Against measurements, the main method's activation energies with equilibrium vacancies, taken at a pure element's chemical potential or midway between the two and not at these records' narrower limits, were 51% off on average (2.25 eV, and at worst 101% too high, for Mo in MoSi₂) for 10 cases in TiC, ZrC, NbC, NiAl, MoSi₂, TiSi₂, CoSi₂ and TiN, and 9 were too high. That misses our mark for the values. The other functionals erred alike. The cell's size and the search's limits explain a part. The rest, which wasn't tested, is probably that real samples are off stoichiometry, and diffuse by clusters of defects or along boundaries. So diffusion in a real film may be many decades faster. The barrier wasn't checked apart from the other terms. In tests, a final mesh 1.6 times as dense moved 9 barriers by 0.01 eV on average (0.4% of their size, and 0.03 eV at most), and 21 vacancies' formation energies by 0.03 eV on average (1.4% of their size, and 0.13 eV at most). Cells of twice the size moved 14 barriers by 0.09 eV on average (3.0% of their size, and 0.39 eV at most), and 12 vacancies' formation energies by 0.07 eV on average (2.3% of their size, and 0.29 eV at most). VASP in our DFT code's place moved 7 barriers by 0.01 eV on average (0.3% of their size, and 0.02 eV at most), and 4 vacancies' formation energies by 0.01 eV on average (0.3% of their size, and 0.02 eV at most). The search can miss a lower path or form. Of 53 routes that a test searched again, twice as hard and with other potentials, 4 ended with a saddle or a resting form over 0.1 eV lower, and 2 with one that much higher, by up to 23% of the barrier. ", "host": {"name": "TaSi₂", "structure": "CrSi₂ type", "space_group": "P6_222 (180)", "r²SCAN lattice constants, Å": [4.777, 4.777, 6.556], "r²SCAN bulk modulus, GPa": 196, "supercell": "162 sites, at least 13.11 Å from their images", "formation energy, eV per atom": {"r²SCAN": -0.46, "PBEsol": -0.58, "RPBE": -0.44, "optB86b-vdW": -0.45}, "r²SCAN mean Bader charges, e": {"Ta": 0.94, "Si": -0.47}, "r²SCAN chemical potentials, in eV from the pure elements'": {"Ta-rich": {"Ta": 0.0, "Si": -0.69}, "Si-rich": {"Ta": -1.38, "Si": 0.0}}}, "values": {"migration barrier, eV": {"r²SCAN": 0.68, "PBEsol": 0.69, "RPBE": 0.67, "optB86b-vdW": 0.68}, "vacancy's formation energy, eV": {"against pure Si": {"r²SCAN": 1.99, "PBEsol": 2.31, "RPBE": 1.81, "optB86b-vdW": 1.97}, "Ta-rich": {"r²SCAN": 1.3, "PBEsol": 1.44, "RPBE": 1.15, "optB86b-vdW": 1.29}, "Si-rich": {"r²SCAN": 1.99, "PBEsol": 2.31, "RPBE": 1.81, "optB86b-vdW": 1.97}}, "activation energy with equilibrium vacancies, eV": {"Ta-rich": {"r²SCAN": 1.98, "PBEsol": 2.14, "RPBE": 1.81, "optB86b-vdW": 1.97}, "Si-rich": {"r²SCAN": 2.67, "PBEsol": 3.01, "RPBE": 2.48, "optB86b-vdW": 2.65}}, "directions": "That barrier is for travel within the (0 0 1) plane or any equivalent. A vacancy that goes further than 5.5 Å from the guest wasn't tried, and might open more directions at that barrier.", "migration barrier in all three dimensions (an upper bound), eV": {"r²SCAN": 0.91, "PBEsol": 0.87, "RPBE": 0.8, "optB86b-vdW": 0.79}, "agreement": "r²SCAN, PBEsol, RPBE and optB86b-vdW put the migration barrier from 0.67 to 0.69 eV, a spread of 3% of r²SCAN's value."}, "rates": {"about": "Each is log₁₀ of a rate in s⁻¹, as ν exp(−E/kT) with that functional's energy. ν is 4.5 THz, the frequency in a sine-shaped well of the limiting hop's r²SCAN height, length and mass. That leaves out the entropy and the number of equivalent hops, which can add two or more decades, and an error of 0.1 eV is 0.75 decades at 400 °C.", "one vacancy's passages over the highest saddle": {"100 °C": {"r²SCAN": 3.4, "PBEsol": 3.3, "RPBE": 3.6, "optB86b-vdW": 3.5}, "400 °C": {"r²SCAN": 7.5, "PBEsol": 7.5, "RPBE": 7.7, "optB86b-vdW": 7.6}, "800 °C": {"r²SCAN": 9.4, "PBEsol": 9.4, "RPBE": 9.5, "optB86b-vdW": 9.5}}}, "the lowest form, in r²SCAN": {"form": "The guest is on a site of Si, 0.06 Å from its centre. Empty site: Si (3.1 Å from the guest).", "guest's nearest atoms' distances, Å": {"Si": [2.49, 2.56, 2.56, 2.84, 2.86, 3.14], "Ta": [2.59, 2.65, 2.68, 2.73, 2.86]}, "guest's Bader charge, e": -0.48, "guest's Bader volume, Å³": 14.9, "guest's moment, μB": 0.0, "relaxation volume, Å³": -1.1, "atoms around the guest (x y z from it, Å)": "Si -0.04 -1.26 -2.15; Si -2.23 -1.25 -0.05; Si -1.09 0.65 2.23; Ta 0.14 1.44 -2.15; Ta 1.30 -0.66 2.22; Ta -2.27 1.43 0.08; Ta 0.11 -2.72 0.04; Si 0.16 2.83 0.04; Si 2.55 -1.31 0.04; Ta 2.49 1.41 0.04; Si -1.11 -1.95 2.19; Si 2.54 0.00 -2.14; Si 1.30 2.17 2.23"}, "the highest saddle, in r²SCAN": {"on a hop in which": "an atom of Si moves 2.42 Å", "that atom's nearest atoms' distances, Å": {"Ta": [2.47, 2.47], "Si": [2.5, 2.5, 2.55, 2.55]}, "guest's nearest atoms' distances, Å": {"Si": [2.55, 2.56, 2.65, 2.81, 2.89, 3.16, 3.18, 3.32, 3.32], "Ta": [2.6, 2.6, 2.67, 2.72, 2.8]}, "guest's Bader charge, e": -0.49, "guest's Bader volume, Å³": 14.7, "guest's moment, μB": 0.0, "relaxation volume, Å³": -0.4, "atoms around the guest (x y z from it, Å)": "Si -0.01 -1.31 -2.19; Si -1.14 0.66 2.20; Ta 0.04 1.41 -2.18; Ta 1.24 -0.66 2.19; Si -2.29 -1.33 0.00; Ta -2.31 1.35 0.00; Ta 0.04 -2.72 0.00; Ta 2.42 1.42 0.00; Si 2.49 -1.31 0.00; Si 0.02 2.89 -0.01; Si -1.15 -1.97 2.19; Si -2.29 0.00 -2.20; Si 2.49 0.00 -2.19; Si 1.22 2.18 2.17"}, "path": {"about": "Energies here are r²SCAN's with the quicker settings, over form A, which is the lowest with the final ones. These hops can be repeated without end, and each round advances the guest by 2.39 Å along [0 1 0] on average.", "forms": {"A": {"energy, eV": 0.0, "form": "The guest is on a site of Si, 0.06 Å from its centre. Empty site: Si (3.1 Å from the guest)."}, "B": {"energy, eV": 0.0, "form": "The guest is on a site of Si, 0.1 Å from its centre. Empty site: Si (2.5 Å from the guest)."}, "C": {"energy, eV": 0.0, "form": "The guest is on a site of Si, 0.02 Å from its centre. Empty site: Si (4.8 Å from the guest)."}, "D": {"energy, eV": 0.0, "form": "The guest is on a site of Si, 0.02 Å from its centre. Empty site: Si (5.4 Å from the guest)."}, "E": {"energy, eV": 0.0, "form": "The guest is on a site of Si, 0.02 Å from its centre. Empty site: Si (4.8 Å from the guest)."}, "F": {"energy, eV": 0.0, "form": "The guest is on a site of Si, 0.15 Å from its centre. Empty site: Si (2.7 Å from the guest)."}, "G": {"energy, eV": 0.5, "form": "The guest lies off the sites, 1.45 Å from the nearest. Empty sites: Si (1.4 Å from the guest), Si (1.5 Å from the guest)."}}, "hops": [{"from": "B", "to": "C", "in which": "an atom of Si moves 2.54 Å", "top, eV": 0.52}, {"from": "C", "to": "D", "in which": "an atom of Si moves 2.54 Å", "top, eV": 0.51}, {"from": "D", "to": "E", "in which": "an atom of Si moves 2.42 Å", "top, eV": 0.69}, {"from": "E", "to": "F", "in which": "an atom of Si moves 2.54 Å", "top, eV": 0.52}, {"from": "F", "to": "G", "in which": "the guest moves 1.31 Å", "top, eV": 0.51}, {"from": "G", "to": "F", "in which": "the guest moves 1.31 Å", "top, eV": 0.51}, {"from": "F", "to": "E", "in which": "an atom of Si moves 2.54 Å", "top, eV": 0.52}, {"from": "E", "to": "D", "in which": "an atom of Si moves 2.42 Å", "top, eV": 0.69}, {"from": "D", "to": "C", "in which": "an atom of Si moves 2.54 Å", "top, eV": 0.51}, {"from": "C", "to": "B", "in which": "an atom of Si moves 2.54 Å", "top, eV": 0.52}]}, "run_times": ["r²SCAN relaxation of the perfect supercell, in our DFT code (162 atoms): 145 s on 16 vCPUs (AMD EPYC).", "r²SCAN single points at the full cutoff, on the fine mesh with a search for lower electronic states, and on the coarse mesh, in our DFT code, 11 runs (161 to 162 atoms): 408 to 562 s each on 32 vCPUs (AMD EPYC).", "single points in PBEsol, RPBE, optB86b-vdW, in our DFT code, 3 runs (161 to 162 atoms): 177 to 2,304 s each on 8 vCPUs (AMD EPYC).", "relaxations of a reference crystal or molecule in each functional, in our DFT code, 6 runs (1 to 9 atoms): 5 to 43 s each on 8 vCPUs (AMD EPYC).", "a search for forms and paths with the learned potential PET-OMat-S 1.0, which only proposes structures (161 atoms): 494 s on 8 vCPUs (Intel Xeon).", "a stretch of the search for the lowest path, which is many r²SCAN relaxations and elastic bands, in our DFT code, 3 runs (161 atoms): 646 to 2,943 s each on 16 vCPUs (AMD EPYC).", "a search for single sites' forms with the learned potential PET-OMat-S 1.0, which only proposes structures (161 atoms): 224 s on 4 vCPUs (Intel Xeon).", "r²SCAN relaxations of one site, in our DFT code (161 atoms): 358 s on 8 vCPUs (AMD EPYC)."]}